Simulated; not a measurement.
{"fragment": "Ti(CH3)2Cp2", "formula": "TiC12H16", "abbreviations": {"Cp": "cyclopentadienyl, C5H5"}, "face": "C54-TiSi₂(131)", "about": "Part of a network of reactions for the thermal atomic layer deposition of TiSi2 on itself. The slab was cut from the crystal at rev-vdW-DF2's lattice (a = 4.805, b = 8.267, c = 8.541 Å), and is 7.5 Å thick, with its lowest 50% of atoms held and Si and Ti outermost. In rev-vdW-DF2 its surface energy is 10% above that of the lowest face that was tried, (111), at chemical potentials midway between those of the film's equilibria with its two neighbouring solids. In rev-vdW-DF2's tests of this slab with Cl, CO and an adatom, a finer k-mesh than the energies' moved an energy of adsorption by up to 0.01 eV (0.8%), a wider cell (where the site was the same) by 0.008 eV (0.5%), and more held layers by 0.01 eV (0.7%), where the percentages are of those energies' mean size. By rev-vdW-DF2's static energies this ending would take up more Si even at the film's Si-poor limit, so a lone fragment here binds to a face that would probably be partly covered. The film is taken to be this form of the crystal, though it may grow in another, or be amorphous.", "method": "Plane-wave PAW DFT. rev-vdW-DF2 made the structures and vibrations, from starts that learned potentials proposed, and r²SCAN+rVV10, optB88-vdW and RPBE are single points on those structures. optB88-vdW is close kin to rev-vdW-DF2, so their agreement shows little, and RPBE has no dispersion, so it binds large fragments too weakly. A star marks what is adsorbed. Each fragment is alone in its cell on a clean face, where a film that grows is crowded and rough. Energies are electronic, with no zero-point energy unless they say so. The slab is Ti40Si80, with its lowest 60 atoms held, in a cell of 1.84 nm² by 27.5 Å, with a dipole correction. Its k-mesh is 2×2 shifted for structures and 3×3 for energies, which are extrapolated from a Gaussian smearing of 0.2 eV. Each energy had a search for lower electronic states. rev-vdW-DF2's also tested for a magnet, and the other methods have spin only where it found one. Free molecules and solids were relaxed in rev-vdW-DF2 too, in cells and meshes of their own, and each method has one cutoff for them and the slab. Atoms count as bonded within 1.22 times the sum of their covalent radii plus 0.1 Å, and hollows of different stacking aren't told apart. Wavenumbers are with the slab held still, so by the reduced mass the stretch of a bond to one of its atoms is too low, by up to about half where that atom is much the lighter.", "search": "The learned potential PET-MAD relaxed 112 starts, which were made by bringing the free molecule down onto the face, so a form that lies behind a barrier isn't among them. It then tried 96 changes to the lowest. Another learned potential relaxed 144 more starts. DFT relaxed 4 of the proposed structures. Its metal stayed off the slab. ", "known_errors": ["Against 9 binding energies of H, O and small molecules on Ru, Rh and Ir, derived from measurements, the mean absolute error was 0.33 eV (29% of the mean size) in rev-vdW-DF2, 0.49 (43%) in r²SCAN+rVV10, 0.33 (29%) in optB88-vdW and 0.29 (25%) in RPBE. In rev-vdW-DF2, all of them were too strong. RPBE's error is mostly that of NH₃ and two alkanes, which it binds too weakly or not at all. In rev-vdW-DF2, 7 differences between them of over 0.2 eV (0.61 on average) were 25% off, and 100% had the right sign. So rev-vdW-DF2 missed our pass mark (0.2 eV and 25%, with differences under 50% off and 85% right in sign). Trends between faces are barely tested. No measured case had a halogen, a precursor or a large ligand, or was on Mo or a compound.", "In all 26 whole reactions that were checked against tabulated enthalpies (of metal halides, carbonyls and RuO₄), all four methods put the way from the gaseous precursor to the film too far uphill, by a mean 1.6 to 1.9 eV a molecule (47% to 57% of the mean size). Their spread doesn't show this error, and how it's shared among the steps is unknown.", "A random 75 early fragments were searched again, about three times as hard and from another seed. In rev-vdW-DF2 that found a state over 0.1 eV lower (3% of a mean formation energy) in 6 of them, by at most 0.8 eV. The larger ones among them had had about 50 to 65 starts on PET-MAD, where later ones have 112."], "adsorption_energy_eV": {"reaction": "Ti(CH3)2Cp2(g) → Ti(CH3)2Cp2*", "rev-vdW-DF2": -1.87, "r²SCAN+rVV10": -1.99, "optB88-vdW": -1.94, "RPBE": -0.45, "range": "1.54 eV, 99% of their mean size (0.12 eV without RPBE)", "signs": "agree"}, "formation_energy_eV": {"reaction": "Ti(solid) + 12 CH4(g) → Ti(CH3)2Cp2* + 16 H2(g)", "rev-vdW-DF2": 9.58, "r²SCAN+rVV10": 10.74, "optB88-vdW": 9.33, "RPBE": 12.88, "range": "3.55 eV, 33% of their mean size (1.41 eV without RPBE)", "signs": "agree"}, "desorption": {"about": "Whole, by detailed balance with an ideal gas, assuming that every collision sticks with no barrier, on 15 sites a nm². It may react sooner. The adsorbate's atoms vibrate harmonically on a rigid slab, with imaginary modes and those under 50 cm⁻¹ raised to that, which understates the entropy of what is loosely bound.", "°C": [200, 300, 400], "rev-vdW-DF2_zero_point_change_on_adsorbing_eV": -0.0, "free_energy_of_adsorption_at_10_Pa_eV": {"rev-vdW-DF2": [-0.48, -0.2, 0.08], "r²SCAN+rVV10": [-0.61, -0.32, -0.04], "optB88-vdW": [-0.56, -0.27, 0.01]}, "log10_rate_constant_per_s": {"rev-vdW-DF2": [-1.4, 2.0, 4.3], "r²SCAN+rVV10": [-2.7, 0.9, 3.4], "optB88-vdW": [-2.2, 1.3, 3.7], "range": [1.3, 1.1, 0.9]}, "unbound_at_this_structure_or_too_weakly_bound_for_a_rate_in": ["RPBE"]}, "in_rev-vdW-DF2": {"bonded": "C to 1 Ti (×2)", "bonds_to_the_slab_Å": {"C2–Ti(s)": [2.44], "C6–Ti(s)": [2.43]}, "own_bonds_Å": {"Ti1–C2": 2.22, "Ti1–C6": 2.22, "Ti1–C10": 2.41, "Ti1–C12": 2.42, "C10–C12": 1.41, "Ti1–C14": 2.39, "C12–C14": 1.42, "Ti1–C16": 2.38, "C14–C16": 1.42, "Ti1–C18": 2.37, "C10–C18": 1.42, "C16–C18": 1.42, "Ti1–C20": 2.4, "Ti1–C22": 2.42, "C20–C22": 1.42, "Ti1–C24": 2.41, "C22–C24": 1.42, "Ti1–C26": 2.36, "C24–C26": 1.42, "Ti1–C28": 2.37, "C20–C28": 1.41, "C26–C28": 1.43}, "bader_charge_e": -0.14, "bader_charges_e": {"Ti1": 1.69, "C2": -0.52, "C6": -0.52, "C10": -0.11, "C12": -0.12, "C14": -0.14, "C16": -0.12, "C18": -0.15, "C20": -0.11, "C22": -0.13, "C24": -0.11, "C26": -0.15, "C28": -0.14}, "work_function_eV": {"clean": 4.37, "with_it": 3.48}, "d_band_centre_of_the_bonded_atoms_when_clean_eV": 0.95, "largest_move_of_a_slab_atom_Å": 0.14, "wavenumbers_cm-1": "38 42 55 64 70 77 86 128 159 184 199 222 231 249 252 260 302 306 312 350 415 453 454 590 594 596 600 619 642 797 801 805 814 822 829 829 832 835 843 847 861 896 901 913 921 931 951 1007 1008 1014 1020 1053 1058 1060 1063 1130 1132 1250 1256 1326 1337 1360 1363 1368 1369 1370 1373 1430 1431 1434 1438 2738 2743 2913 2920 2981 2988 3091 3113 3124 3130 3134 3138 3138 3146 3153 3156", "poses_and_their_eV_above_it_on_the_structures_mesh": [["C to 1 Ti (×2)", 0.0], ["C to 1 Ti (×2)", 0.02], ["C to 1 Ti (×5)", 0.34]], "structure_Å": "Ti1 0.00 0.00 3.89; C2 -0.21 -1.59 2.36; H3 0.81 -1.85 2.03; H4 -0.80 -1.00 1.61; H5 -0.78 -2.47 2.70; C6 0.37 1.54 2.34; H7 1.38 1.34 1.94; H8 0.25 2.59 2.68; H9 -0.46 1.23 1.66; C10 -2.08 1.21 3.75; H11 -2.24 1.99 3.00; C12 -2.39 -0.15 3.59; H13 -2.83 -0.61 2.70; C14 -2.05 -0.83 4.80; H15 -2.16 -1.89 4.98; C16 -1.54 0.14 5.70; H17 -1.21 -0.06 6.72; C18 -1.53 1.39 5.05; H19 -1.18 2.33 5.47; C20 2.18 0.80 4.51; H21 2.50 1.80 4.23; C22 2.39 -0.38 3.75; H23 2.87 -0.44 2.77; C24 1.83 -1.46 4.46; H25 1.82 -2.50 4.13; C26 1.25 -0.96 5.65; H27 0.75 -1.55 6.41; C28 1.48 0.45 5.68; H29 1.17 1.13 6.47; Ti(s) -0.23 -2.42 0.06; Ti(s) 0.47 2.32 0.04"}, "run_times": ["a search for a fragment's poses with the learned potential PET-MAD (149 atoms): 2,437 s on 16 vCPUs (Intel Xeon).", "relaxations with a learned potential, and not DFT (149 atoms): 36 s on one shared H100.", "rev-vdW-DF2 relaxation of a slab, 5 runs (120 to 149 atoms): 102 to 3,296 s each on 16 vCPUs (AMD EPYC, Intel Xeon).", "rev-vdW-DF2 single point on a slab, with a search for lower electronic states, 3 runs (120 to 149 atoms): 76 to 2,019 s each on 16 vCPUs (AMD EPYC, Intel Xeon).", "r²SCAN+rVV10 single point on a slab, with a search for lower electronic states, 2 runs (120 to 149 atoms): 217 to 604 s each on 16 vCPUs (AMD EPYC, Intel Xeon).", "optB88-vdW single point on a slab, with a search for lower electronic states, 2 runs (120 to 149 atoms): 96 to 125 s each on 16 vCPUs (AMD EPYC).", "RPBE single point on a slab, with a search for lower electronic states, 2 runs (120 to 149 atoms): 150 to 221 s each on 16 vCPUs (AMD EPYC, Intel Xeon).", "rev-vdW-DF2 force constants of an adsorbate by finite differences in the DFT code, 5 runs (149 atoms): 870 to 3,018 s each on 16 vCPUs (AMD EPYC, Intel Xeon)."]}